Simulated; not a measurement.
{"material": "amorphous SiO₂/largely crystalline HfO₂ with an oxide layer of 50% Ce and 50% Cs, at 3.6×10¹⁴ cations/cm²", "family": "thinner and thicker dipole layers between amorphous silica and largely crystalline hafnia", "design": {"dopant": "Ce", "codopant": "Cs", "share": 50, "cations": 4}, "added_cations_1e14_per_cm2": {"Ce": 1.81, "Cs": 1.81}, "method": "Learned potentials made this structure. NEP89 quenched the two films, and PET-MAD relaxed them, and then, with every mass set to 25 u, melted the middle of the stack at 5000 K, held it at 3200 K for 4.5 ps, cooled it to 1400 K in 9 ps and then to 100 K, and relaxed it. r²SCAN at 500 eV (PAW, Γ point, dipole correction) then relaxed it for up to 12 steps, towards 0.12 eV/Å. Atoms tagged 0 stayed where the potentials put them, and those tagged 2 moved as one body. The undoped stacks' and crystalline oxides' values were calculated beforehand in the DFT code, with the same PAW files. A threshold shift is the vacuum step of a blank, which is the same stack with a layer of HfO₂, less this stack's. The blank's layer has as many cations as this one. What HSE06 adds to the blank is taken from a blank with eight. No cell was tested for whether bonds still join the silica to the hafnia.", "check_against_measurements": "At this dose the method failed its check. With La, Al and Y, mean shifts from the blank were 0.165 V off, where predicting no shift gives 0.166, though the three came out in the measured order. From the stack with no layer, which wasn't the check's zero, they were 0.05 V off. The measured values were interpolated or scaled from other doses, and the other elements and quantities are unchecked at this one. No measured shift was compared for Ce. No measured shift was compared for Cs.", "limits": "There is no silicon channel, gate metal or fixed charge, and the layer was put at the interface by hand. The potentials have no explicit long-range electrostatics. PET-MAD's energies favour large dipoles more than r²SCAN's do, so it probably exaggerates differences between layers. The slab's free faces can set its gap. The melt's height is fixed by an assumed volume for each oxide, which the added thickness mostly repeats.", "note": "This is one small glass. Its step scatters from glass to glass by 0.6 to 1.2 V, depending on the layer, so only the mean of many is a prediction. A state's shares are as the DFT code divides it among the atoms, and another division would give other shares.", "zero_of_the_shifts": "The blank only adds HfO₂ to HfO₂, which should shift nothing, yet its vacuum step lies 0.21 ± 0.05 V from that of the stack with no layer, for an unknown cause. So the zero of these shifts is unsure by about that much, and those from the blank were mostly more negative than the measured ones.", "threshold_shift_of_all_cells_V": {"mean": -0.886, "standard_error": 0.075, "cells": 119, "mean_from_the_stack_with_no_layer": -0.658}, "r2SCAN": {"vacuum_step_hafnia_less_silica_eV": -0.339, "slab_gap_eV": 1.39, "highest_filled_state_shares": {"Si": 0.0, "O": 0.95, "Hf": 0.05, "Ce": 0.0, "Cs": 0.0}, "lowest_empty_state_shares": {"Si": 0.0, "O": 0.03, "Hf": 0.0, "Ce": 0.97, "Cs": 0.0}, "threshold_shift_V": -0.349, "largest_force_left_eV_per_angstrom": 0.096, "dopants": {"Ce": {"effective_coordination_number": 4.32, "oxygen_bond_angstrom": 2.141, "share_of_its_oxygens_on_Si": 0.1, "share_of_its_oxygens_on_Hf": 0.9}, "Cs": {"effective_coordination_number": 7.07, "oxygen_bond_angstrom": 3.191, "share_of_its_oxygens_on_Si": 0.38, "share_of_its_oxygens_on_Hf": 0.77}}, "Si_O_Si_bridges": 46, "oxygens_on_one_Si": 4, "O_O_bonds": 0}, "structure_from_the_learned_potentials": {"cell_angstrom": [10.5, 10.5, 28.0], "elements": "Si O O O O O O O O O Si O Si O O Si Si Si O O O O Si O O O O O Si O O Si O O O Si Si O O O O O O O O Si O Si O O Si Si Si O Si Si Si Si O O Si O O Si O O O Si O O Si O O O Hf Hf Hf O O Hf Hf O O O O Hf O O O Hf O O Hf O O O Hf O O Hf Hf Hf O Hf O O O O Hf O Hf O O O Hf Hf O O O O Hf O Hf O Hf O O O O Hf O O O O O O O Hf O O O O Hf Hf Ce O O O O O Ce Cs Cs", "tags": "101111111000101100001001001001001111110001001000101111111000110011000111211211111111222211121212121221211221222221112122212122121222112111211222111111111", "positions_angstrom": [[7.709, 4.355, 12.66], [1.604, 3.578, 8.453], [8.837, 1.692, 9.605], [0.784, 2.831, 10.838], [7.894, 5.312, 11.393], [8.151, 9.68, 9.633], [7.184, 0.808, 11.436], [5.278, 4.747, 10.393], [5.62, 9.403, 10.384], [5.848, 6.997, 8.816], [1.526, 3.075, 6.92], [8.261, 9.441, 5.189], [8.566, 1.648, 11.218], [1.726, 1.472, 6.855], [10.069, 6.617, 11.602], [0.529, 7.91, 11.614], [8.939, 3.014, 5.835], [4.393, 4.19, 6.862], [9.164, 0.213, 7.312], [5.529, 4.785, 5.804], [4.138, 1.062, 10.245], [5.599, 0.946, 6.018], [9.341, 0.075, 5.694], [0.104, 8.989, 12.686], [7.541, 5.536, 7.373], [2.897, 3.779, 6.256], [3.93, 2.953, 11.968], [0.413, 10.182, 5.432], [8.28, 0.438, 8.632], [1.999, 7.364, 12.099], [4.138, 5.215, 8.095], [7.196, 8.347, 5.821], [9.985, 4.769, 9.711], [7.676, 8.852, 12.105], [0.936, 0.452, 9.73], [0.823, 1.256, 11.121], [1.499, 9.495, 9.292], [6.092, 4.022, 12.811], [1.435, 9.415, 7.672], [3.192, 10.084, 5.784], [8.231, 4.339, 5.132], [9.9, 0.94, 11.868], [5.116, 2.912, 7.558], [6.744, 0.899, 8.347], [8.469, 6.872, 9.475], [7.1, 5.345, 5.814], [7.702, 2.66, 6.859], [7.386, 6.855, 8.317], [2.986, 9.313, 9.888], [7.171, 6.848, 5.133], [0.948, 4.081, 9.849], [4.78, 5.926, 9.368], [3.699, 1.356, 11.78], [8.345, 2.932, 12.17], [4.379, 10.082, 9.612], [9.132, 5.881, 10.537], [7.12, 9.71, 10.919], [1.708, 10.411, 6.416], [7.702, 8.119, 7.351], [9.097, 1.572, 5.043], [4.782, 4.316, 11.883], [3.822, 5.501, 12.432], [4.488, 10.1, 8.013], [6.295, 1.896, 7.156], [0.612, 8.381, 10.051], [2.122, 0.975, 12.049], [5.653, 8.899, 5.839], [4.717, 10.113, 6.404], [10.487, 3.394, 6.346], [1.906, 5.109, 10.629], [2.825, 6.211, 11.359], [3.723, 6.824, 10.171], [4.688, 5.932, 22.956], [1.105, 7.583, 17.275], [5.011, 2.36, 17.569], [6.126, 9.436, 21.43], [10.414, 9.288, 17.266], [1.387, 9.384, 19.279], [9.062, 7.453, 17.104], [7.799, 0.86, 18.866], [2.396, 7.562, 18.855], [3.942, 0.354, 17.698], [6.338, 2.365, 19.323], [3.531, 5.843, 18.948], [2.246, 5.934, 22.905], [0.876, 2.435, 21.424], [9.938, 9.434, 22.956], [5.012, 0.685, 21.138], [6.552, 7.797, 17.149], [2.359, 4.096, 18.721], [1.056, 4.431, 17.239], [10.26, 7.685, 21.142], [5.4, 9.465, 17.61], [5.013, 7.683, 21.143], [1.097, 2.453, 19.327], [10.262, 4.185, 21.14], [8.891, 9.281, 13.753], [2.246, 2.435, 22.898], [8.251, 4.756, 14.089], [8.792, 4.183, 22.533], [6.129, 2.434, 21.435], [7.759, 4.167, 18.737], [9.938, 5.934, 22.956], [7.786, 7.604, 18.785], [4.998, 1.992, 15.513], [5.012, 4.183, 21.142], [2.287, 0.682, 20.943], [8.731, 4.872, 16.878], [0.877, 5.935, 21.43], [2.246, 9.438, 22.903], [3.54, 4.182, 22.531], [7.497, 2.437, 22.912], [7.54, 4.18, 20.949], [1.049, 0.44, 17.228], [10.334, 5.905, 17.71], [7.786, 6.157, 15.542], [7.539, 0.69, 20.949], [8.815, 2.462, 18.493], [7.539, 7.684, 20.948], [4.687, 9.433, 22.954], [3.54, 0.682, 22.528], [7.73, 0.4, 14.254], [6.126, 5.933, 21.432], [6.57, 0.652, 17.284], [3.541, 7.683, 22.532], [7.496, 9.438, 22.903], [8.889, 9.598, 18.605], [2.29, 4.186, 20.944], [3.558, 2.426, 18.989], [8.791, 7.684, 22.532], [9.94, 2.433, 22.953], [10.26, 0.684, 21.138], [6.417, 5.999, 19.194], [9.988, 9.67, 15.416], [4.687, 2.432, 22.957], [5.856, 5.922, 15.39], [3.755, 4.008, 17.116], [2.203, 0.83, 18.792], [7.497, 5.935, 22.905], [3.886, 8.097, 17.611], [1.087, 5.963, 19.349], [2.289, 7.684, 20.948], [0.877, 9.434, 21.428], [8.792, 0.684, 22.533], [4.971, 5.833, 17.295], [4.553, 0.554, 12.868], [6.317, 3.965, 17.37], [8.335, 7.578, 14.395], [6.321, 9.352, 19.322], [8.938, 5.894, 19.2], [6.15, 1.615, 13.959], [10.144, 2.49, 15.591], [2.526, 9.431, 14.584]]}, "structure_after_r2SCAN": {"cell_angstrom": [10.5, 10.5, 28.0], "elements": "Si O O O O O O O O O Si O Si O O Si Si Si O O O O Si O O O O O Si O O Si O O O Si Si O O O O O O O O Si O Si O O Si Si Si O Si Si Si Si O O Si O O Si O O O Si O O Si O O O Hf Hf Hf O O Hf Hf O O O O Hf O O O Hf O O Hf O O O Hf O O Hf Hf Hf O Hf O O O O Hf O Hf O O O Hf Hf O O O O Hf O Hf O Hf O O O O Hf O O O O O O O Hf O O O O Hf Hf Ce O O O O O Ce Cs Cs", "tags": "101111111000101100001001001001001111110001001000101111111000110011000111211211111111222211121212121221211221222221112122212122121222112111211222111111111", "positions_angstrom": [[7.748, 4.177, 12.645], [1.604, 3.578, 8.453], [8.857, 1.632, 9.626], [0.841, 2.81, 10.856], [7.945, 5.183, 11.417], [8.162, 9.636, 9.594], [7.285, 0.621, 11.505], [5.32, 4.732, 10.375], [5.652, 9.333, 10.371], [5.848, 6.997, 8.816], [1.526, 3.075, 6.92], [8.261, 9.441, 5.189], [8.635, 1.49, 11.24], [1.726, 1.472, 6.855], [10.093, 6.539, 11.575], [0.518, 7.853, 11.651], [8.939, 3.014, 5.835], [4.393, 4.19, 6.862], [9.164, 0.213, 7.312], [5.529, 4.785, 5.804], [4.192, 1.01, 10.232], [5.599, 0.946, 6.018], [9.341, 0.075, 5.694], [-0.016, 8.809, 12.793], [7.541, 5.536, 7.373], [2.897, 3.779, 6.256], [3.891, 2.95, 11.876], [0.413, 10.182, 5.432], [8.28, 0.438, 8.632], [2.005, 7.322, 12.122], [4.138, 5.215, 8.095], [7.196, 8.347, 5.821], [9.996, 4.715, 9.69], [7.669, 8.594, 12.039], [1.037, 0.47, 9.699], [0.905, 1.234, 11.109], [1.529, 9.48, 9.3], [6.122, 3.874, 12.75], [1.435, 9.415, 7.672], [3.192, 10.084, 5.784], [8.231, 4.339, 5.132], [10.008, 0.84, 11.838], [5.116, 2.912, 7.558], [6.744, 0.899, 8.347], [8.448, 6.808, 9.493], [7.1, 5.345, 5.814], [7.702, 2.66, 6.859], [7.386, 6.855, 8.317], [3.018, 9.252, 9.874], [7.171, 6.848, 5.133], [0.967, 4.059, 9.86], [4.792, 5.914, 9.373], [3.761, 1.344, 11.758], [8.391, 2.776, 12.153], [4.412, 10.026, 9.612], [9.134, 5.803, 10.534], [7.169, 9.565, 10.91], [1.708, 10.411, 6.416], [7.702, 8.119, 7.351], [9.097, 1.572, 5.043], [4.818, 4.26, 11.855], [3.862, 5.447, 12.432], [4.488, 10.1, 8.013], [6.295, 1.896, 7.156], [0.622, 8.416, 10.115], [2.194, 0.922, 12.044], [5.653, 8.899, 5.839], [4.717, 10.113, 6.404], [10.487, 3.394, 6.346], [1.92, 5.099, 10.623], [2.846, 6.175, 11.381], [3.745, 6.797, 10.201], [4.698, 5.003, 23.02], [1.106, 6.686, 17.324], [4.996, 1.42, 17.702], [6.137, 8.506, 21.493], [10.421, 8.414, 17.325], [1.374, 8.465, 19.333], [9.085, 6.623, 17.133], [7.81, -0.036, 18.933], [2.387, 6.64, 18.916], [3.955, -0.566, 17.784], [6.338, 1.424, 19.397], [3.504, 4.908, 19.006], [2.256, 5.005, 22.968], [0.887, 1.505, 21.488], [9.949, 8.504, 23.02], [5.022, -0.244, 21.202], [6.588, 6.879, 17.21], [2.337, 3.168, 18.782], [1.028, 3.53, 17.282], [10.271, 6.755, 21.205], [5.417, 8.539, 17.667], [5.023, 6.754, 21.206], [1.092, 1.519, 19.375], [10.272, 3.256, 21.204], [8.719, 8.807, 13.86], [2.256, 1.505, 22.961], [8.338, 4.471, 14.078], [8.803, 3.253, 22.597], [6.14, 1.504, 21.498], [7.756, 3.293, 18.769], [9.949, 5.004, 23.019], [7.804, 6.705, 18.889], [4.997, 1.104, 15.607], [5.022, 3.253, 21.205], [2.298, -0.248, 21.006], [8.626, 4.102, 16.924], [0.888, 5.005, 21.494], [2.257, 8.508, 22.966], [3.55, 3.252, 22.594], [7.508, 1.507, 22.976], [7.55, 3.25, 21.013], [1.093, -0.456, 17.268], [10.333, 5.016, 17.737], [7.747, 5.652, 15.661], [7.55, -0.24, 21.013], [8.805, 1.574, 18.525], [7.549, 6.754, 21.012], [4.698, 8.504, 23.017], [3.55, -0.247, 22.591], [7.722, 0.028, 14.29], [6.137, 5.003, 21.495], [6.577, -0.272, 17.365], [3.552, 6.753, 22.595], [7.507, 8.508, 22.966], [8.906, 8.702, 18.685], [2.3, 3.256, 21.007], [3.56, 1.502, 19.115], [8.802, 6.754, 22.596], [9.951, 1.503, 23.017], [10.271, -0.246, 21.202], [6.432, 5.088, 19.236], [9.844, 8.926, 15.539], [4.698, 1.502, 23.02], [5.899, 5.006, 15.494], [3.733, 3.041, 17.21], [2.21, -0.095, 18.872], [7.508, 5.006, 22.968], [3.922, 7.174, 17.738], [1.072, 5.043, 19.395], [2.3, 6.754, 21.011], [0.887, 8.505, 21.492], [8.803, -0.246, 22.596], [4.954, 4.89, 17.365], [4.654, 0.594, 12.846], [6.293, 3.007, 17.442], [7.871, 7.209, 14.49], [6.318, 8.412, 19.381], [8.964, 5.021, 19.26], [6.225, 1.392, 14.119], [10.114, 1.678, 15.652], [2.541, 9.428, 14.591]]}, "run_times": ["melt and quench of 2 cells with the learned potential PET-MAD, 64 runs (153 atoms): 3,071 to 5,132 s each on 4 vCPUs (AMD EPYC, Intel Xeon).", "r²SCAN relaxation, 125 runs (153 atoms): 310 to 4,930 s each on 16 vCPUs (AMD EPYC, Intel Xeon).", "HSE06 single point, 4 runs (153 atoms): 398 to 984 s each on 16 vCPUs (AMD EPYC, Intel Xeon).", "r²SCAN relaxation, with no result as it passed its time limit: 21,604 s on 16 vCPUs (AMD EPYC)."]}